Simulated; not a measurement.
{"formula": "Er2SiAt2", "space_group": "P-3m1", "property": "relaxed structure and formation energy", "method": {"name": "r²SCAN+rVV10", "program": "our DFT code", "known_error": "On layered crystals in our tests, it missed measured formation enthalpies by 0.08 eV per atom and volumes by 1.9% on average."}, "notes": ["DFT took every step of the relaxation. No distortion of lower symmetry was looked for, except any that an order of spins or orbitals brings, so the crystal may be unstable against one.", "The values with spin–orbit coupling rest on a further run, with no atom moved. All the others leave it out. In our tests on six compounds, our DFT code and VASP differed by 0.01 eV per atom on average in the coupling's effect on the formation energy.", "The hull is built from a list of measured and predicted phases of these elements, in the same method. Most of those were relaxed by a learned potential and then loosely by DFT, which in a few left the potential's cell as it was.", "Our list of phases has no other structure of this formula, so none was compared.", "Nearly all the compounds of At from which the hull is built are copies of like elements' compounds, so a missing competing phase is likelier than usual.", "Er is calculated as trivalent, with its 4f electrons held in the core, so their moment and levels are left out. Its PAW file is pslibrary's, regenerated with an added f projector that was set by agreement with VASP.", "Astatine has no stable isotope, so this crystal is radioactive.", "Its values with spin–orbit coupling are our DFT code's without it, plus the changes that VASP finds in r²SCAN, since our DFT code can't add it with our PAW files that hold 4f electrons in the core."], "caution": "Some of these results are doubtful; see the notes after them.", "structure": {"cell": {"a": 4.196, "c": 10.754}, "sites": [["Er", "2d", "1/3", "2/3", 0.1399], ["Si", "1a", 0, 0, 0], ["At", "2d", "1/3", "2/3", 0.6652]], "relaxed_in": "r²SCAN+rVV10", "before_relaxation": {"source": "a guess, made by putting other elements into another crystal's structure, with its cell estimated from like compounds, by learned potentials and a fit to DFT's volumes", "space_group": "P-3m1", "cell": {"a": 4.207, "c": 11.531}, "sites": [["Er", "2d", "1/3", "2/3", 0.1331], ["Si", "1a", 0, 0, 0], ["At", "2d", "1/3", "2/3", 0.6924]]}}, "values": {"formation_energy_eV_per_atom": -1.152, "energy_above_hull_meV_per_atom": 0, "band_gap_eV": 0.16, "gap_is_direct": false, "least_direct_gap_eV": 0.67, "density_g_per_cm3": 7.93, "volume_Å3_per_atom": 32.79, "magnetic_order_without_4f_moments": "none", "formation_energy_with_spin_orbit_eV_per_atom": -1.073, "dimensions_of_bonding": 2, "is_polar": false, "nearest_neighbours_Å": {"Er–Si": 2.85, "Er–At": 3.2}, "neighbours": {"Er": "3 Si at 2.85 Å and 3 At at 3.20 Å", "Si": "6 Er at 2.85 Å [octahedron, angles 85 to 95°]", "At": "3 Er at 3.20 Å"}, "shortest_distances_of_other_pairs_Å": {"Er–Er": 3.86}, "lowest_mixture_of_other_formulas": [{"formula": "ErAt3", "space_group": "R-3", "share_of_atoms": 0.533, "formation_energy_eV_per_atom": -1.311, "structure_is_by_analogy": true}, {"formula": "Er5Si3", "space_group": "P6_3/mcm", "share_of_atoms": 0.267, "formation_energy_eV_per_atom": -0.813, "structure_is_from": "the Materials Project"}, {"formula": "ErSi", "space_group": "Pnma", "share_of_atoms": 0.2, "formation_energy_eV_per_atom": -0.928, "structure_is_from": "the Materials Project"}], "energy_above_that_mixture_meV_per_atom": -50}, "notes_on_the_results": {"notes": ["With a gap as narrow as this crystal's, r²SCAN+rVV10 can put the wrong valley lowest, as it does in Ge.", "The strongest bonds, judged by their lengths, form layers, and the shortest contact between those is At–At at 4.30 Å.", "The formation energy is relative to hcp Er (taken without spin, though weak 5d moments would lower that metal by about 20 meV per atom in r²SCAN with 4f frozen), diamond Si and solid At₂ (a calculated form, as the solid has never been made).", "Holding 4f in the core leaves false steps in formation energy from one lanthanide to the next. The energy above the hull mostly cancels these steps. A frozen 4f shell overstates the lanthanides' contraction. In our r²SCAN tests against measured cells, insulators' volumes were typically 2% too large with Pr or Nd and 1 to 2% too small with Dy to Tm, against 0.5% too large with Y, La or Lu. Spin–orbit coupling, left out unless a result names it, is strong in At. In our r²SCAN tests it raised four astatides' formation energies by 0.2 eV per At atom, lowered KAtF₄'s by as much, and narrowed the astatides' gaps by up to 0.9 eV.", "No moments survive from a start with parallel spins.", "The band gap is indirect, from Γ to M. The least direct gap lies at M.", "In VASP's r²SCAN it has no gap with spin–orbit coupling, as the valence and conduction bands overlap by at least 0.16 eV. That doesn't show what the gap in our DFT code's r²SCAN+rVV10 would be with the coupling.", "In r²SCAN+rVV10, a gap as narrow as this crystal's is often half the real one, or less."]}, "run_times": {"relaxation_and_ground_state": ["Our DFT code, r²SCAN+rVV10 single point, 4 runs (5 atoms): from 9 s (72 k-points, light settings) to 31 s (72 k-points, spin-polarised) on 4 vCPUs (Intel Xeon), summing to 68 s.", "Our DFT code, r²SCAN+rVV10 relaxation, 3 runs (5 atoms): from 33 s (144 k-points, 2 steps) to 4.9 min (144 k-points, 24 steps) on 4 vCPUs (Intel Xeon), summing to 6.8 min.", "Our DFT code, r²SCAN+rVV10 single point with band energies, 3 runs (5 atoms, 144 k-points): from 17 s (bands at 15 k-points) to 23 s (bands at 123 k-points) on 4 vCPUs (Intel Xeon), summing to 58 s."]}}